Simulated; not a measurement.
{"material": "amorphous La₀.₈Ti₀.₂O₁.₆ on 4H-SiC", "family": "amorphous insulators on GaN and silicon carbide", "design": {"channel": "4H-SiC", "host": "La", "guest": "Ti", "share": 0.2, "nitrogen": 0}, "what": "one periodic stack of amorphous La₀.₈Ti₀.₂O₁.₆ and 4H-SiC(0001), with two interfaces", "formula": "La28Ti7C120H24O68Si120", "method": "Quenched from the melt with the learned potential PET-MAD, and partly relaxed in r²SCAN with the channel's inner planes held. The barriers use this stack's line-up, HSE06 edges for the channel, and dielectric-dependent PBE0 edges for the vibrating glass. The channel is two mirrored halves, whose backs are capped with hydrogen and face each other across a gap.", "check_against_measurements": {"summary": "Barriers for holes were compared with 18 photoemission values from three groups, mostly of simple oxides on GaN. A change of insulator within one group's values was 0.63 eV off, against 1.03 eV for predicting no change, but among the metal oxides alone it was hardly better than predicting no change. Barriers for electrons failed the same check (1.6 eV off, no better than no change), and oxynitrides, the interface's own dipole and the other properties are unchecked.", "properties": {"barrier for holes": {"bar": "missed, with an error in a change of 0.63 eV, where 0.5 was allowed and predicting no change gives 1.03", "least_change_taken_as_resolved": "0.65 eV"}}, "failed": {"barrier for electrons": "an error in a change of 1.63 eV, against a bar of 0.50 and 1.60 for predicting no change"}}, "known_limit": "Against 12 measured cases on GaN and SiC, ten of this method's conduction edges were within about 0.8 eV, as often high as low. MgO's was about 3 eV too low, and that of an oxide of Al and Ti 1.5 eV too high. So a change in the barrier for electrons between insulators was no better than predicting none.", "caveats": ["By our own rule, a cell is partly crystallised if its cations' strongest Bragg peak is over half a perfect crystal's. Glassy ones have 0.15 to 0.4 of it, and some lie between.", "The hybrid's gaps of these glasses can miss those of real films by about 2 eV either way. Silica's is 9.9 eV against a measured 8.9 (Afanas'ev and Stesmans, 2000), and MgO's barriers on GaN are 2.3 eV for holes and 0.1 for electrons, against a measured 1.2 and 2.8 (Supardan and colleagues, 2019)."], "quench_ps": 14.1, "partly_crystallised": false, "strongest_bragg_peak_of_the_cations": 0.248, "barriers_ev": {"electrons": -0.356, "holes": 2.674}, "r2scan_gap_at_one_k_point_ev": 1.625, "largest_force_left_ev_angstrom": 0.166, "structure_from_learned_potential": {"lattice_angstrom": [[9.228, 5.328, 0.0], [-9.228, 5.328, 0.0], [0.0, 0.0, 46.406]], "sites_fractional": [["Si", 0.9928, 0.497, 0.5912], ["Si", 0.1682, 0.8311, 0.5917], ["Si", 0.9994, 0.9997, 0.5916], ["Si", 0.1651, 0.3335, 0.5912], ["Si", 0.338, 0.668, 0.591], ["Si", 0.332, 0.1591, 0.5898], ["Si", 0.4873, 0.4855, 0.5899], ["Si", 0.6701, 0.8414, 0.5901], ["Si", 0.5043, 0.0041, 0.5914], ["Si", 0.6623, 0.3359, 0.5892], ["Si", 0.8272, 0.6646, 0.5917], ["Si", 0.8349, 0.1658, 0.5906], ["C", 0.1657, 0.6633, 0.5784], ["C", 0.3336, 0.9951, 0.5768], ["C", 0.1659, 0.1657, 0.5779], ["C", 0.3296, 0.4985, 0.5766], ["C", 0.5015, 0.8362, 0.5772], ["C", 0.4942, 0.327, 0.5754], ["C", 0.6594, 0.6636, 0.5786], ["C", 0.8369, 0.0021, 0.5764], ["C", 0.6696, 0.1694, 0.5773], ["C", 0.8314, 0.5021, 0.5768], ["C", 0.9989, 0.832, 0.5786], ["C", 0.9987, 0.3333, 0.5775], ["Si", 0.1664, 0.666, 0.537], ["Si", 0.3334, 0.9988, 0.5364], ["Si", 0.1662, 0.1664, 0.5367], ["Si", 0.3325, 0.4998, 0.5362], ["Si", 0.5, 0.8339, 0.5365], ["Si", 0.4988, 0.3321, 0.5356], ["Si", 0.6651, 0.6659, 0.5369], ["Si", 0.8343, 0.0006, 0.536], ["Si", 0.6672, 0.167, 0.5365], ["Si", 0.8334, 0.5008, 0.5363], ["Si", 0.9999, 0.8332, 0.537], ["Si", 0.9998, 0.3334, 0.5366], ["C", 0.1667, 0.5, 0.5228], ["C", 0.3333, 0.8333, 0.5228], ["C", 0.1667, 1.0, 0.5228], ["C", 0.3333, 0.3333, 0.5228], ["C", 0.5, 0.6667, 0.5228], ["C", 0.5, 0.1667, 0.5228], ["C", 0.6667, 0.5, 0.5228], ["C", 0.8333, 0.8333, 0.5228], ["C", 0.6667, 1.0, 0.5228], ["C", 0.8333, 0.3333, 0.5228], ["C", 0.0, 0.6667, 0.5228], ["C", 0.0, 0.1667, 0.5228], ["Si", 0.1667, 0.5, 0.482], ["Si", 0.3333, 0.8333, 0.482], ["Si", 0.1667, 1.0, 0.482], ["Si", 0.3333, 0.3333, 0.482], ["Si", 0.5, 0.6667, 0.482], ["Si", 0.5, 0.1667, 0.482], ["Si", 0.6667, 0.5, 0.482], ["Si", 0.8333, 0.8333, 0.482], ["Si", 0.6667, 1.0, 0.482], ["Si", 0.8333, 0.3333, 0.482], ["Si", 0.0, 0.6667, 0.482], ["Si", 0.0, 0.1667, 0.482], ["C", 0.1667, 0.6667, 0.4684], ["C", 0.3333, 0.0, 0.4684], ["C", 0.1667, 0.1667, 0.4684], ["C", 0.3333, 0.5, 0.4684], ["C", 0.5, 0.8333, 0.4684], ["C", 0.5, 0.3333, 0.4684], ["C", 0.6667, 0.6667, 0.4684], ["C", 0.8333, 0.0, 0.4684], ["C", 0.6667, 0.1667, 0.4684], ["C", 0.8333, 0.5, 0.4684], ["C", 0.0, 0.8333, 0.4684], ["C", 0.0, 0.3333, 0.4684], ["Si", 0.1667, 0.6667, 0.4278], ["Si", 0.3333, 0.0, 0.4278], ["Si", 0.1667, 0.1667, 0.4278], ["Si", 0.3333, 0.5, 0.4278], ["Si", 0.5, 0.8333, 0.4278], ["Si", 0.5, 0.3333, 0.4278], ["Si", 0.6667, 0.6667, 0.4278], ["Si", 0.8333, 0.0, 0.4278], ["Si", 0.6667, 0.1667, 0.4278], ["Si", 0.8333, 0.5, 0.4278], ["Si", 0.0, 0.8333, 0.4278], ["Si", 0.0, 0.3333, 0.4278], ["C", 1.0, 0.5, 0.4143], ["C", 0.1667, 0.8333, 0.4143], ["C", 0.0, 0.0, 0.4143], ["C", 0.1667, 0.3333, 0.4143], ["C", 0.3333, 0.6667, 0.4143], ["C", 0.3333, 0.1667, 0.4143], ["C", 0.5, 0.5, 0.4143], ["C", 0.6667, 0.8333, 0.4143], ["C", 0.5, 1.0, 0.4143], ["C", 0.6667, 0.3333, 0.4143], ["C", 0.8333, 0.6667, 0.4143], ["C", 0.8333, 0.1667, 0.4143], ["Si", 1.0, 0.5, 0.3735], ["Si", 0.1667, 0.8333, 0.3735], ["Si", 0.0, 0.0, 0.3735], ["Si", 0.1667, 0.3333, 0.3735], ["Si", 0.3333, 0.6667, 0.3735], ["Si", 0.3333, 0.1667, 0.3735], ["Si", 0.5, 0.5, 0.3735], ["Si", 0.6667, 0.8333, 0.3735], ["Si", 0.5, 1.0, 0.3735], ["Si", 0.6667, 0.3333, 0.3735], ["Si", 0.8333, 0.6667, 0.3735], ["Si", 0.8333, 0.1667, 0.3735], ["C", 0.1667, 0.6667, 0.3599], ["C", 0.3333, 0.0, 0.3599], ["C", 0.1667, 0.1667, 0.3599], ["C", 0.3333, 0.5, 0.3599], ["C", 0.5, 0.8333, 0.3599], ["C", 0.5, 0.3333, 0.3599], ["C", 0.6667, 0.6667, 0.3599], ["C", 0.8333, 0.0, 0.3599], ["C", 0.6667, 0.1667, 0.3599], ["C", 0.8333, 0.5, 0.3599], ["C", 0.0, 0.8333, 0.3599], ["C", 0.0, 0.3333, 0.3599], ["H", 0.1667, 0.6667, 0.3369], ["H", 0.3333, 0.0, 0.3369], ["H", 0.1667, 0.1667, 0.3369], ["H", 0.3333, 0.5, 0.3369], ["H", 0.5, 0.8333, 0.3369], ["H", 0.5, 0.3333, 0.3369], ["H", 0.6667, 0.6667, 0.3369], ["H", 0.8333, 0.0, 0.3369], ["H", 0.6667, 0.1667, 0.3369], ["H", 0.8333, 0.5, 0.3369], ["H", 0.0, 0.8333, 0.3369], ["H", 0.0, 0.3333, 0.3369], ["Si", 0.9998, 0.5009, 0.9983], ["Si", 0.1643, 0.8342, 0.9983], ["Si", 0.0001, 0.0051, 0.0017], ["Si", 0.1682, 0.3357, 0.0016], ["Si", 0.3362, 0.6694, 0.9991], ["Si", 0.3316, 0.1701, 0.9997], ["Si", 0.4971, 0.4995, 0.9993], ["Si", 0.6682, 0.8377, 0.0001], ["Si", 0.5026, 0.0019, 0.9999], ["Si", 0.6638, 0.3333, 0.9992], ["Si", 0.835, 0.6699, 0.9983], ["Si", 0.8322, 0.1673, 0.002], ["C", 0.1669, 0.6682, 0.0122], ["C", 0.3334, 0.0019, 0.0119], ["C", 0.1681, 0.1695, 0.0146], ["C", 0.3343, 0.5029, 0.0138], ["C", 0.501, 0.8355, 0.0136], ["C", 0.4988, 0.3346, 0.0133], ["C", 0.6661, 0.6677, 0.012], ["C", 0.832, 0.001, 0.0149], ["C", 0.6657, 0.1688, 0.014], ["C", 0.8328, 0.5013, 0.0122], ["C", 0.9998, 0.8353, 0.0132], ["C", 0.0003, 0.3355, 0.0135], ["Si", 0.1665, 0.6669, 0.0535], ["Si", 0.3332, 0.0002, 0.0536], ["Si", 0.1674, 0.1672, 0.0548], ["Si", 0.3338, 0.5008, 0.0543], ["Si", 0.5001, 0.8337, 0.0542], ["Si", 0.4998, 0.3336, 0.0541], ["Si", 0.6666, 0.6667, 0.0536], ["Si", 0.8327, 0.9997, 0.0549], ["Si", 0.6662, 0.1671, 0.0544], ["Si", 0.8334, 0.5004, 0.0535], ["Si", 0.9999, 0.833, 0.0539], ["Si", 0.0001, 0.3342, 0.0543], ["C", 0.1667, 0.5, 0.0677], ["C", 0.3333, 0.8333, 0.0677], ["C", 0.1667, 1.0, 0.0677], ["C", 0.3333, 0.3333, 0.0677], ["C", 0.5, 0.6667, 0.0677], ["C", 0.5, 0.1667, 0.0677], ["C", 0.6667, 0.5, 0.0677], ["C", 0.8333, 0.8333, 0.0677], ["C", 0.6667, 1.0, 0.0677], ["C", 0.8333, 0.3333, 0.0677], ["C", 0.0, 0.6667, 0.0677], ["C", 0.0, 0.1667, 0.0677], ["Si", 0.1667, 0.5, 0.1085], ["Si", 0.3333, 0.8333, 0.1085], ["Si", 0.1667, 1.0, 0.1085], ["Si", 0.3333, 0.3333, 0.1085], ["Si", 0.5, 0.6667, 0.1085], ["Si", 0.5, 0.1667, 0.1085], ["Si", 0.6667, 0.5, 0.1085], ["Si", 0.8333, 0.8333, 0.1085], ["Si", 0.6667, 1.0, 0.1085], ["Si", 0.8333, 0.3333, 0.1085], ["Si", 0.0, 0.6667, 0.1085], ["Si", 0.0, 0.1667, 0.1085], ["C", 0.1667, 0.6667, 0.1221], ["C", 0.3333, 0.0, 0.1221], ["C", 0.1667, 0.1667, 0.1221], ["C", 0.3333, 0.5, 0.1221], ["C", 0.5, 0.8333, 0.1221], ["C", 0.5, 0.3333, 0.1221], ["C", 0.6667, 0.6667, 0.1221], ["C", 0.8333, 0.0, 0.1221], ["C", 0.6667, 0.1667, 0.1221], ["C", 0.8333, 0.5, 0.1221], ["C", 0.0, 0.8333, 0.1221], ["C", 0.0, 0.3333, 0.1221], ["Si", 0.1667, 0.6667, 0.1628], ["Si", 0.3333, 0.0, 0.1628], ["Si", 0.1667, 0.1667, 0.1628], ["Si", 0.3333, 0.5, 0.1628], ["Si", 0.5, 0.8333, 0.1628], ["Si", 0.5, 0.3333, 0.1628], ["Si", 0.6667, 0.6667, 0.1628], ["Si", 0.8333, 0.0, 0.1628], ["Si", 0.6667, 0.1667, 0.1628], ["Si", 0.8333, 0.5, 0.1628], ["Si", 0.0, 0.8333, 0.1628], ["Si", 0.0, 0.3333, 0.1628], ["C", 1.0, 0.5, 0.1762], ["C", 0.1667, 0.8333, 0.1762], ["C", 0.0, 0.0, 0.1762], ["C", 0.1667, 0.3333, 0.1762], ["C", 0.3333, 0.6667, 0.1762], ["C", 0.3333, 0.1667, 0.1762], ["C", 0.5, 0.5, 0.1762], ["C", 0.6667, 0.8333, 0.1762], ["C", 0.5, 1.0, 0.1762], ["C", 0.6667, 0.3333, 0.1762], ["C", 0.8333, 0.6667, 0.1762], ["C", 0.8333, 0.1667, 0.1762], ["Si", 1.0, 0.5, 0.217], ["Si", 0.1667, 0.8333, 0.217], ["Si", 0.0, 0.0, 0.217], ["Si", 0.1667, 0.3333, 0.217], ["Si", 0.3333, 0.6667, 0.217], ["Si", 0.3333, 0.1667, 0.217], ["Si", 0.5, 0.5, 0.217], ["Si", 0.6667, 0.8333, 0.217], ["Si", 0.5, 1.0, 0.217], ["Si", 0.6667, 0.3333, 0.217], ["Si", 0.8333, 0.6667, 0.217], ["Si", 0.8333, 0.1667, 0.217], ["C", 0.1667, 0.6667, 0.2306], ["C", 0.3333, 0.0, 0.2306], ["C", 0.1667, 0.1667, 0.2306], ["C", 0.3333, 0.5, 0.2306], ["C", 0.5, 0.8333, 0.2306], ["C", 0.5, 0.3333, 0.2306], ["C", 0.6667, 0.6667, 0.2306], ["C", 0.8333, 0.0, 0.2306], ["C", 0.6667, 0.1667, 0.2306], ["C", 0.8333, 0.5, 0.2306], ["C", 0.0, 0.8333, 0.2306], ["C", 0.0, 0.3333, 0.2306], ["H", 0.1667, 0.6667, 0.2537], ["H", 0.3333, 0.0, 0.2537], ["H", 0.1667, 0.1667, 0.2537], ["H", 0.3333, 0.5, 0.2537], ["H", 0.5, 0.8333, 0.2537], ["H", 0.5, 0.3333, 0.2537], ["H", 0.6667, 0.6667, 0.2537], ["H", 0.8333, 0.0, 0.2537], ["H", 0.6667, 0.1667, 0.2537], ["H", 0.8333, 0.5, 0.2537], ["H", 0.0, 0.8333, 0.2537], ["H", 0.0, 0.3333, 0.2537], ["La", 0.7369, 0.8786, 0.7817], ["O", 0.9468, 0.0196, 0.7488], ["O", 0.652, 0.3496, 0.6235], ["O", 0.1726, 0.8283, 0.6272], ["Ti", 0.6856, 0.0112, 0.9404], ["O", 0.649, 0.4651, 0.7482], ["O", 0.4593, 0.4532, 0.6246], ["La", 0.8351, 0.2623, 0.8005], ["O", 0.7793, 0.7023, 0.9055], ["O", 0.8419, 0.159, 0.6267], ["O", 0.7362, 0.1403, 0.7581], ["O", 0.2287, 0.9374, 0.9081], ["Ti", 0.5799, 0.2858, 0.8482], ["O", 0.5388, 0.5202, 0.6976], ["La", 0.7294, 0.0666, 0.8744], ["O", 0.1259, 0.8261, 0.753], ["La", 0.4317, 0.7475, 0.8386], ["O", 0.7012, 0.8934, 0.8384], ["O", 0.4576, 0.3477, 0.9123], ["O", 0.0431, 0.3246, 0.7729], ["La", 0.0022, 0.7246, 0.7972], ["O", 0.5004, 0.8022, 0.7897], ["O", 0.1559, 0.4531, 0.7072], ["La", 0.7484, 0.692, 0.8559], ["O", 0.5186, 0.1066, 0.8646], ["O", 0.2971, 0.4848, 0.9166], ["La", 0.3063, 0.3843, 0.8726], ["O", 0.8398, 0.0321, 0.9161], ["O", 0.6908, 0.8689, 0.625], ["La", 0.3724, 0.5869, 0.7291], ["O", 0.5185, 0.0065, 0.9643], ["La", 0.1439, 0.0215, 0.7317], ["O", 0.1387, 0.7038, 0.6834], ["La", 0.473, 0.3582, 0.7862], ["O", 0.839, 0.3627, 0.7074], ["O", 0.9751, 0.4844, 0.6268], ["La", 0.1625, 0.5261, 0.6556], ["O", 0.3805, 0.1515, 0.7575], ["La", 0.0178, 0.526, 0.8581], ["O", 0.9991, 0.5097, 0.8032], ["Ti", 0.6254, 0.8882, 0.7034], ["O", 0.6334, 0.2918, 0.8103], ["Ti", 0.8648, 0.0306, 0.6539], ["O", 0.8704, 0.6794, 0.7086], ["La", 0.9435, 0.2152, 0.7236], ["O", 0.2358, 0.5055, 0.8279], ["O", 0.5023, 0.9282, 0.7241], ["Ti", 0.6892, 0.6097, 0.722], ["O", 0.35, 0.6753, 0.9641], ["O", 0.5446, 0.8855, 0.9137], ["La", 0.5901, 0.6571, 0.6498], ["O", 0.6728, 0.8534, 0.9642], ["O", 0.1647, 0.204, 0.9137], ["La", 0.603, 0.2171, 0.7273], ["O", 0.8259, 0.1597, 0.9668], ["O", 0.9984, 0.4946, 0.9627], ["O", 0.2233, 0.6335, 0.7606], ["O", 0.6506, 0.3263, 0.964], ["La", 0.3749, 0.9038, 0.7704], ["La", 0.7366, 0.2716, 0.6558], ["La", 0.9989, 0.9085, 0.93], ["O", 0.3263, 0.1381, 0.6248], ["O", 0.015, 0.1552, 0.6773], ["O", 0.3374, 0.4634, 0.7729], ["O", 0.251, 0.728, 0.872], ["O", 0.2631, 0.8506, 0.8139], ["O", 0.5194, 0.0197, 0.6264], ["La", 0.2752, 0.2395, 0.6582], ["O", 0.4821, 0.4889, 0.9638], ["La", 0.0281, 0.5923, 0.7242], ["La", 0.4607, 0.1254, 0.9281], ["O", 0.9982, 0.5057, 0.9067], ["O", 0.1655, 0.3371, 0.6266], ["La", 0.3674, 0.9385, 0.6639], ["O", 0.9976, 0.748, 0.8477], ["O", 0.1586, 0.8348, 0.963], ["O", 0.8996, 0.2678, 0.8501], ["O", 0.4158, 0.2938, 0.8393], ["La", 0.7857, 0.4895, 0.929], ["La", 0.221, 0.7078, 0.9288], ["O", 0.0008, 0.0229, 0.9673], ["O", 0.5123, 0.1766, 0.6828], ["La", 0.9905, 0.7955, 0.6609], ["Ti", 0.3112, 0.3256, 0.939], ["O", 0.1899, 0.0087, 0.6835], ["O", 0.1753, 0.3354, 0.9662], ["O", 0.9923, 0.001, 0.6281], ["O", 0.7308, 0.0662, 0.6855], ["O", 0.8148, 0.6662, 0.627], ["O", 0.7747, 0.703, 0.8008], ["O", 0.647, 0.7589, 0.7333], ["O", 0.7259, 0.4445, 0.8652], ["La", 0.2405, 0.9319, 0.8598], ["La", 0.5491, 0.6653, 0.9268], ["O", 0.7068, 0.1833, 0.9182], ["O", 0.4762, 0.7518, 0.6831], ["O", 0.8387, 0.6758, 0.9628], ["O", 0.5005, 0.6068, 0.8679], ["Ti", 0.1833, 0.49, 0.7885], ["La", 0.998, 0.2998, 0.9318], ["O", 0.3545, 0.6702, 0.6264], ["O", 0.3278, 0.1832, 0.9637], ["O", 0.7873, 0.8623, 0.6773]]}, "structure_after_r2scan": {"lattice_angstrom": [[9.228, 5.328, 0.0], [-9.228, 5.328, 0.0], [0.0, 0.0, 46.406]], "sites_fractional": [["Si", 0.9947, 0.4956, 0.5914], ["Si", 0.1696, 0.8318, 0.591], ["Si", 0.9997, 0.9979, 0.591], ["Si", 0.1656, 0.3305, 0.5907], ["Si", 0.335, 0.6687, 0.591], ["Si", 0.3331, 0.1599, 0.5893], ["Si", 0.4868, 0.487, 0.5896], ["Si", 0.6688, 0.8363, 0.5911], ["Si", 0.5052, 0.0038, 0.5908], ["Si", 0.6635, 0.3376, 0.5897], ["Si", 0.8323, 0.6646, 0.5903], ["Si", 0.8351, 0.1636, 0.5904], ["C", 0.1646, 0.6632, 0.5779], ["C", 0.3351, 0.996, 0.5766], ["C", 0.1662, 0.164, 0.5774], ["C", 0.3291, 0.4992, 0.5767], ["C", 0.5021, 0.835, 0.5776], ["C", 0.4955, 0.3285, 0.5756], ["C", 0.6612, 0.6622, 0.5786], ["C", 0.8349, 0.9987, 0.5768], ["C", 0.6705, 0.1704, 0.5775], ["C", 0.833, 0.5005, 0.5766], ["C", 0.0009, 0.8325, 0.5778], ["C", 0.9993, 0.3313, 0.5775], ["Si", 0.1661, 0.6658, 0.5368], ["Si", 0.3337, 0.9989, 0.5362], ["Si", 0.1662, 0.166, 0.5365], ["Si", 0.3322, 0.4999, 0.5363], ["Si", 0.5003, 0.8336, 0.5366], ["Si", 0.4991, 0.3323, 0.5357], ["Si", 0.6651, 0.6656, 0.5369], ["Si", 0.8337, 0.9998, 0.5362], ["Si", 0.6676, 0.1675, 0.5365], ["Si", 0.8337, 0.5002, 0.5362], ["Si", 0.0004, 0.8334, 0.5366], ["Si", 0.9998, 0.3331, 0.5366], ["C", 0.1667, 0.5, 0.5228], ["C", 0.3333, 0.8333, 0.5228], ["C", 0.1667, 1.0, 0.5228], ["C", 0.3333, 0.3333, 0.5228], ["C", 0.5, 0.6667, 0.5228], ["C", 0.5, 0.1667, 0.5228], ["C", 0.6667, 0.5, 0.5228], ["C", 0.8333, 0.8333, 0.5228], ["C", 0.6667, 1.0, 0.5228], ["C", 0.8333, 0.3333, 0.5228], ["C", 0.0, 0.6667, 0.5228], ["C", 0.0, 0.1667, 0.5228], ["Si", 0.1667, 0.5, 0.482], ["Si", 0.3333, 0.8333, 0.482], ["Si", 0.1667, 1.0, 0.482], ["Si", 0.3333, 0.3333, 0.482], ["Si", 0.5, 0.6667, 0.482], ["Si", 0.5, 0.1667, 0.482], ["Si", 0.6667, 0.5, 0.482], ["Si", 0.8333, 0.8333, 0.482], ["Si", 0.6667, 1.0, 0.482], ["Si", 0.8333, 0.3333, 0.482], ["Si", 0.0, 0.6667, 0.482], ["Si", 0.0, 0.1667, 0.482], ["C", 0.1667, 0.6667, 0.4684], ["C", 0.3333, 0.0, 0.4684], ["C", 0.1667, 0.1667, 0.4684], ["C", 0.3333, 0.5, 0.4684], ["C", 0.5, 0.8333, 0.4684], ["C", 0.5, 0.3333, 0.4684], ["C", 0.6667, 0.6667, 0.4684], ["C", 0.8333, 0.0, 0.4684], ["C", 0.6667, 0.1667, 0.4684], ["C", 0.8333, 0.5, 0.4684], ["C", 0.0, 0.8333, 0.4684], ["C", 0.0, 0.3333, 0.4684], ["Si", 0.1667, 0.6667, 0.4278], ["Si", 0.3333, 0.0, 0.4278], ["Si", 0.1667, 0.1667, 0.4278], ["Si", 0.3333, 0.5, 0.4278], ["Si", 0.5, 0.8333, 0.4278], ["Si", 0.5, 0.3333, 0.4278], ["Si", 0.6667, 0.6667, 0.4278], ["Si", 0.8333, 0.0, 0.4278], ["Si", 0.6667, 0.1667, 0.4278], ["Si", 0.8333, 0.5, 0.4278], ["Si", 0.0, 0.8333, 0.4278], ["Si", 0.0, 0.3333, 0.4278], ["C", 1.0, 0.5, 0.4143], ["C", 0.1667, 0.8333, 0.4143], ["C", 0.0, 0.0, 0.4143], ["C", 0.1667, 0.3333, 0.4143], ["C", 0.3333, 0.6667, 0.4143], ["C", 0.3333, 0.1667, 0.4143], ["C", 0.5, 0.5, 0.4143], ["C", 0.6667, 0.8333, 0.4143], ["C", 0.5, 1.0, 0.4143], ["C", 0.6667, 0.3333, 0.4143], ["C", 0.8333, 0.6667, 0.4143], ["C", 0.8333, 0.1667, 0.4143], ["Si", 1.0, 0.5, 0.3735], ["Si", 0.1667, 0.8333, 0.3735], ["Si", 0.0, 0.0, 0.3735], ["Si", 0.1667, 0.3333, 0.3735], ["Si", 0.3333, 0.6667, 0.3735], ["Si", 0.3333, 0.1667, 0.3735], ["Si", 0.5, 0.5, 0.3735], ["Si", 0.6667, 0.8333, 0.3735], ["Si", 0.5, 1.0, 0.3735], ["Si", 0.6667, 0.3333, 0.3735], ["Si", 0.8333, 0.6667, 0.3735], ["Si", 0.8333, 0.1667, 0.3735], ["C", 0.1667, 0.6667, 0.3599], ["C", 0.3333, 0.0, 0.3599], ["C", 0.1667, 0.1667, 0.3599], ["C", 0.3333, 0.5, 0.3599], ["C", 0.5, 0.8333, 0.3599], ["C", 0.5, 0.3333, 0.3599], ["C", 0.6667, 0.6667, 0.3599], ["C", 0.8333, 0.0, 0.3599], ["C", 0.6667, 0.1667, 0.3599], ["C", 0.8333, 0.5, 0.3599], ["C", 0.0, 0.8333, 0.3599], ["C", 0.0, 0.3333, 0.3599], ["H", 0.1667, 0.6667, 0.3369], ["H", 0.3333, 0.0, 0.3369], ["H", 0.1667, 0.1667, 0.3369], ["H", 0.3333, 0.5, 0.3369], ["H", 0.5, 0.8333, 0.3369], ["H", 0.5, 0.3333, 0.3369], ["H", 0.6667, 0.6667, 0.3369], ["H", 0.8333, 0.0, 0.3369], ["H", 0.6667, 0.1667, 0.3369], ["H", 0.8333, 0.5, 0.3369], ["H", 0.0, 0.8333, 0.3369], ["H", 0.0, 0.3333, 0.3369], ["Si", 0.9995, 0.4988, 0.9985], ["Si", 0.1648, 0.8318, 0.9978], ["Si", 0.0005, 0.0047, 0.0013], ["Si", 0.1694, 0.3352, 0.0015], ["Si", 0.3364, 0.6683, 0.9999], ["Si", 0.3325, 0.1696, 0.9996], ["Si", 0.4982, 0.4994, 0.0002], ["Si", 0.6678, 0.8364, 0.0011], ["Si", 0.5025, 0.001, 0.0001], ["Si", 0.6643, 0.3324, 0.9994], ["Si", 0.8338, 0.6689, 0.9985], ["Si", 0.8323, 0.1656, 0.0022], ["C", 0.1666, 0.6666, 0.0123], ["C", 0.3331, 0.0008, 0.0116], ["C", 0.1685, 0.1687, 0.0144], ["C", 0.3345, 0.5018, 0.0141], ["C", 0.5009, 0.8352, 0.014], ["C", 0.4994, 0.3337, 0.0134], ["C", 0.6664, 0.6673, 0.0126], ["C", 0.833, 0.0002, 0.0149], ["C", 0.6662, 0.168, 0.014], ["C", 0.833, 0.5008, 0.0122], ["C", 0.0003, 0.8347, 0.0126], ["C", 0.0007, 0.3339, 0.0134], ["Si", 0.1663, 0.6666, 0.0535], ["Si", 0.333, 1.0, 0.0535], ["Si", 0.1674, 0.167, 0.0546], ["Si", 0.3336, 0.5003, 0.0545], ["Si", 0.5001, 0.8337, 0.0544], ["Si", 0.4997, 0.3332, 0.0541], ["Si", 0.6666, 0.6665, 0.0539], ["Si", 0.833, 0.9997, 0.0549], ["Si", 0.6662, 0.1669, 0.0544], ["Si", 0.8334, 0.5003, 0.0535], ["Si", 0.0, 0.833, 0.0537], ["Si", 0.0003, 0.3338, 0.0543], ["C", 0.1667, 0.5, 0.0677], ["C", 0.3333, 0.8333, 0.0677], ["C", 0.1667, 1.0, 0.0677], ["C", 0.3333, 0.3333, 0.0677], ["C", 0.5, 0.6667, 0.0677], ["C", 0.5, 0.1667, 0.0677], ["C", 0.6667, 0.5, 0.0677], ["C", 0.8333, 0.8333, 0.0677], ["C", 0.6667, 1.0, 0.0677], ["C", 0.8333, 0.3333, 0.0677], ["C", 0.0, 0.6667, 0.0677], ["C", 0.0, 0.1667, 0.0677], ["Si", 0.1667, 0.5, 0.1085], ["Si", 0.3333, 0.8333, 0.1085], ["Si", 0.1667, 1.0, 0.1085], ["Si", 0.3333, 0.3333, 0.1085], ["Si", 0.5, 0.6667, 0.1085], ["Si", 0.5, 0.1667, 0.1085], ["Si", 0.6667, 0.5, 0.1085], ["Si", 0.8333, 0.8333, 0.1085], ["Si", 0.6667, 1.0, 0.1085], ["Si", 0.8333, 0.3333, 0.1085], ["Si", 0.0, 0.6667, 0.1085], ["Si", 0.0, 0.1667, 0.1085], ["C", 0.1667, 0.6667, 0.1221], ["C", 0.3333, 0.0, 0.1221], ["C", 0.1667, 0.1667, 0.1221], ["C", 0.3333, 0.5, 0.1221], ["C", 0.5, 0.8333, 0.1221], ["C", 0.5, 0.3333, 0.1221], ["C", 0.6667, 0.6667, 0.1221], ["C", 0.8333, 0.0, 0.1221], ["C", 0.6667, 0.1667, 0.1221], ["C", 0.8333, 0.5, 0.1221], ["C", 0.0, 0.8333, 0.1221], ["C", 0.0, 0.3333, 0.1221], ["Si", 0.1667, 0.6667, 0.1628], ["Si", 0.3333, 0.0, 0.1628], ["Si", 0.1667, 0.1667, 0.1628], ["Si", 0.3333, 0.5, 0.1628], ["Si", 0.5, 0.8333, 0.1628], ["Si", 0.5, 0.3333, 0.1628], ["Si", 0.6667, 0.6667, 0.1628], ["Si", 0.8333, 0.0, 0.1628], ["Si", 0.6667, 0.1667, 0.1628], ["Si", 0.8333, 0.5, 0.1628], ["Si", 0.0, 0.8333, 0.1628], ["Si", 0.0, 0.3333, 0.1628], ["C", 1.0, 0.5, 0.1762], ["C", 0.1667, 0.8333, 0.1762], ["C", 0.0, 0.0, 0.1762], ["C", 0.1667, 0.3333, 0.1762], ["C", 0.3333, 0.6667, 0.1762], ["C", 0.3333, 0.1667, 0.1762], ["C", 0.5, 0.5, 0.1762], ["C", 0.6667, 0.8333, 0.1762], ["C", 0.5, 1.0, 0.1762], ["C", 0.6667, 0.3333, 0.1762], ["C", 0.8333, 0.6667, 0.1762], ["C", 0.8333, 0.1667, 0.1762], ["Si", 1.0, 0.5, 0.217], ["Si", 0.1667, 0.8333, 0.217], ["Si", 0.0, 0.0, 0.217], ["Si", 0.1667, 0.3333, 0.217], ["Si", 0.3333, 0.6667, 0.217], ["Si", 0.3333, 0.1667, 0.217], ["Si", 0.5, 0.5, 0.217], ["Si", 0.6667, 0.8333, 0.217], ["Si", 0.5, 1.0, 0.217], ["Si", 0.6667, 0.3333, 0.217], ["Si", 0.8333, 0.6667, 0.217], ["Si", 0.8333, 0.1667, 0.217], ["C", 0.1667, 0.6667, 0.2306], ["C", 0.3333, 0.0, 0.2306], ["C", 0.1667, 0.1667, 0.2306], ["C", 0.3333, 0.5, 0.2306], ["C", 0.5, 0.8333, 0.2306], ["C", 0.5, 0.3333, 0.2306], ["C", 0.6667, 0.6667, 0.2306], ["C", 0.8333, 0.0, 0.2306], ["C", 0.6667, 0.1667, 0.2306], ["C", 0.8333, 0.5, 0.2306], ["C", 0.0, 0.8333, 0.2306], ["C", 0.0, 0.3333, 0.2306], ["H", 0.1667, 0.6667, 0.2537], ["H", 0.3333, 0.0, 0.2537], ["H", 0.1667, 0.1667, 0.2537], ["H", 0.3333, 0.5, 0.2537], ["H", 0.5, 0.8333, 0.2537], ["H", 0.5, 0.3333, 0.2537], ["H", 0.6667, 0.6667, 0.2537], ["H", 0.8333, 0.0, 0.2537], ["H", 0.6667, 0.1667, 0.2537], ["H", 0.8333, 0.5, 0.2537], ["H", 0.0, 0.8333, 0.2537], ["H", 0.0, 0.3333, 0.2537], ["La", 0.7382, 0.8581, 0.7767], ["O", 0.9452, 0.9915, 0.7449], ["O", 0.6564, 0.3552, 0.6243], ["O", 0.1775, 0.8338, 0.6264], ["Ti", 0.6808, 0.0048, 0.9414], ["O", 0.6512, 0.4327, 0.7478], ["O", 0.4557, 0.4585, 0.6246], ["La", 0.8219, 0.2036, 0.8041], ["O", 0.8096, 0.6997, 0.9044], ["O", 0.8399, 0.151, 0.6266], ["O", 0.7328, 0.0952, 0.7579], ["O", 0.2382, 0.9306, 0.9068], ["Ti", 0.5888, 0.2732, 0.8474], ["O", 0.503, 0.4644, 0.6973], ["La", 0.7143, 0.0401, 0.8754], ["O", 0.1161, 0.7989, 0.7507], ["La", 0.4387, 0.728, 0.8323], ["O", 0.6955, 0.9435, 0.8252], ["O", 0.4737, 0.3514, 0.9125], ["O", 0.0325, 0.2721, 0.7762], ["La", 0.0046, 0.6857, 0.7959], ["O", 0.4857, 0.7428, 0.7817], ["O", 0.1543, 0.4397, 0.7075], ["La", 0.7673, 0.6633, 0.8557], ["O", 0.5185, 0.0984, 0.8656], ["O", 0.3332, 0.5033, 0.917], ["La", 0.3325, 0.3913, 0.8737], ["O", 0.8328, 0.015, 0.9163], ["O", 0.6884, 0.8518, 0.6264], ["La", 0.3744, 0.5776, 0.7308], ["O", 0.5173, 0.0038, 0.9643], ["La", 0.1543, 0.0087, 0.7317], ["O", 0.1431, 0.6913, 0.6829], ["La", 0.4702, 0.3292, 0.7851], ["O", 0.8366, 0.3305, 0.7083], ["O", 0.9812, 0.481, 0.627], ["La", 0.1673, 0.5074, 0.655], ["O", 0.3843, 0.1185, 0.7582], ["La", 0.0295, 0.5004, 0.8578], ["O", 0.9928, 0.4668, 0.8046], ["Ti", 0.6345, 0.8591, 0.7006], ["O", 0.6342, 0.2624, 0.81], ["Ti", 0.8646, 0.02, 0.6531], ["O", 0.8258, 0.6062, 0.6971], ["La", 0.9493, 0.1953, 0.7233], ["O", 0.2389, 0.4766, 0.8272], ["O", 0.4975, 0.8799, 0.7233], ["Ti", 0.6666, 0.5543, 0.7185], ["O", 0.3517, 0.6727, 0.9652], ["O", 0.539, 0.8694, 0.9152], ["La", 0.6216, 0.6326, 0.6506], ["O", 0.6725, 0.8502, 0.9653], ["O", 0.1792, 0.2199, 0.9127], ["La", 0.6063, 0.1791, 0.7279], ["O", 0.8242, 0.1544, 0.9669], ["O", 0.9946, 0.4876, 0.963], ["O", 0.1953, 0.5919, 0.7615], ["O", 0.6537, 0.3251, 0.9641], ["La", 0.3691, 0.8685, 0.7671], ["La", 0.729, 0.2554, 0.6552], ["La", 0.0165, 0.9032, 0.9313], ["O", 0.3319, 0.1435, 0.6243], ["O", 0.0157, 0.1473, 0.6764], ["O", 0.3231, 0.4212, 0.7701], ["O", 0.2733, 0.7155, 0.8696], ["O", 0.2784, 0.8282, 0.8118], ["O", 0.5238, 0.021, 0.6259], ["La", 0.2766, 0.2304, 0.6589], ["O", 0.4876, 0.4909, 0.9645], ["La", 0.0198, 0.5665, 0.7211], ["La", 0.4644, 0.1288, 0.9279], ["O", 0.0179, 0.4924, 0.9066], ["O", 0.1652, 0.3262, 0.6262], ["La", 0.3744, 0.9119, 0.6623], ["O", 0.0127, 0.7227, 0.8457], ["O", 0.1595, 0.8276, 0.9623], ["O", 0.8926, 0.2434, 0.854], ["O", 0.4349, 0.2975, 0.8386], ["La", 0.8091, 0.4844, 0.9311], ["La", 0.2477, 0.7049, 0.9273], ["O", 0.0026, 0.0232, 0.9667], ["O", 0.5161, 0.1478, 0.6838], ["La", 0.0018, 0.7921, 0.6603], ["Ti", 0.3257, 0.3393, 0.9398], ["O", 0.196, 0.9998, 0.6839], ["O", 0.1813, 0.3378, 0.9659], ["O", 0.9936, 0.9954, 0.6275], ["O", 0.7236, 0.0416, 0.6839], ["O", 0.8315, 0.6673, 0.6257], ["O", 0.7989, 0.7045, 0.8026], ["O", 0.6497, 0.7171, 0.7297], ["O", 0.7415, 0.4333, 0.8634], ["La", 0.2515, 0.9093, 0.8587], ["La", 0.5849, 0.6711, 0.928], ["O", 0.7054, 0.173, 0.918], ["O", 0.4895, 0.7245, 0.6803], ["O", 0.8327, 0.6728, 0.9627], ["O", 0.5312, 0.6208, 0.865], ["Ti", 0.1676, 0.4471, 0.7886], ["La", 0.9975, 0.2792, 0.9316], ["O", 0.3403, 0.6758, 0.6264], ["O", 0.3312, 0.1845, 0.9634], ["O", 0.8007, 0.8536, 0.6775]]}, "definitions": "The barrier for holes is the channel's valence edge less the insulator's, and that for electrons is the insulator's conduction edge less the channel's. By our own rule, the glass's valence edge passes over one filled level for every 20 anions, which in oxides usually puts it 0.2 to 0.7 eV under the highest, and with nitrogen can put it further. Its conduction edge passes over up to as many empty levels that are spread over fewer than ten atoms.", "run_times": ["r²SCAN and HSE06 on the channel's crystal (8 atoms): 8 s on 16 vCPUs (Intel Xeon).", "melt, quench and vibrations of the glass with PET-MAD, 6 runs (91 atoms): 893 to 1,368 s each on 4 vCPUs (AMD EPYC, Intel Xeon).", "r²SCAN relaxation of the glass in the DFT code, 6 runs (91 atoms): 183 to 804 s each on 16 vCPUs (AMD EPYC, Intel Xeon).", "levels of the glass in the DFT code, once with HSE06 and twice with dielectric-dependent PBE0, 6 runs (91 atoms): 216 to 385 s each on 16 vCPUs (AMD EPYC).", "melt and quench of the insulator on the channel with PET-MAD, 10 runs (271 atoms): 1,094 to 1,405 s each on 16 vCPUs (AMD EPYC).", "r²SCAN relaxation of the stack in the DFT code, 10 runs (367 atoms): 263 to 639 s each on 16 vCPUs (AMD EPYC, Intel Xeon)."]}